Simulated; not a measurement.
{"formula": "Rb2SeO3", "space_group": "P321", "property": "orbital make-up of the electronic states", "method": {"name": "r²SCAN, with Löwdin's projections of the states", "program": "our DFT code", "known_error": "In our tests on 61 crystals, our DFT code and VASP agreed within 0.05 eV on a centre and 1 point on a share nine times in ten, but another choice of orbitals often changes a share by 10 to 60% of itself, and typically moves a centre by 0.1 eV, or by 0.3 for an early metal's d and 0.7 for a metal's p."}, "notes": ["Our DFT code projects the states on free atoms' orbitals, made orthogonal by Löwdin's method, and our own script averages over energy, so counts and shares are approximate.", "A shell's centre is the mean energy of the middle 80% of its filled states, over all its element's atoms, and its marks are the means around their 10% and 90% points. Its count includes its share of the bonds, so a formally empty shell has one too.", "What a shell has below the lowest energy that is counted, as in the 2s bands of N, O and F, is left out, so its count can be short.", "Energies are from the valence-band top, and states are counted down to −12 eV, or −17 for Rb 4p. A shell may have gaps between its marks, so its centre is a mean and needn't be a level. Weight in a distant band can pull a mark far out, and the centre too.", "The shares of the highest filled and the lowest empty state are means over any states that are degenerate with them. Those within 0.3 eV can differ, since a flatter band nearby can outweigh that state.", "These states are calculated without spin–orbit coupling, which would split Rb 4p and Se 4p.", "The remaining notes are on the crystal's structure and ground state.", "The gap in r²SCAN is typically 20 to 30% too narrow, by our tests."], "caution": "Some of these results are doubtful; see the notes after them.", "values": {"filled_shells": {"Rb 4p": {"electrons_per_atom": 6.0, "centre_eV": -9.31, "lower_mark_eV": -9.7, "upper_mark_eV": -8.7}, "Se 4p": {"electrons_per_atom": 2.2, "centre_eV": -4.36, "lower_mark_eV": -5.9, "upper_mark_eV": -1.5}, "O 2p": {"electrons_per_atom": 5.0, "centre_eV": -1.94, "lower_mark_eV": -5.3, "upper_mark_eV": -0.4}}, "shares_within_0.3_eV_of_the_valence_band_top_percent": {"O 2p": 72, "Se 4p": 12, "the rest": 16}, "shares_within_0.3_eV_of_the_conduction_band_bottom_percent": {"Se 4p": 35, "O 2p": 21, "the rest": 44}, "shares_of_the_highest_filled_state_percent": {"O 2p": 75, "Se 4p": 11, "the rest": 14}, "shares_of_the_lowest_empty_state_percent": {"Se 4p": 33, "O 2p": 21, "the rest": 47}}, "structure": {"cell": {"a": 6.361, "c": 7.404}, "sites": [["Rb", "1a", 0, 0, 0], ["Rb", "1b", 0, 0, 0.5], ["Rb", "2d", "1/3", "2/3", 0.1474], ["Se", "2d", "1/3", "2/3", 0.6713], ["O", "6g", 0.1649, 0.3908, 0.7693]], "relaxed_in": "r²SCAN", "starting_structure": "a calculated one from the Open Quantum Materials Database"}, "ground_state": {"method": "r²SCAN", "program": "our DFT code", "energy_above_hull_meV_per_atom": 0, "magnetic_order": "none"}, "notes_on_the_results": {"notes": ["The highest energy at which Rb 4p holds most of the states is −8.45 eV, and the next band begins 3.55 eV above that.", "The rest of the states lies in shells that aren't named, such as most elements' outer s, or in no orbital, as between the atoms. At the conduction-band bottom it is so large that the named shells are a poor description. Most metals' empty p shells aren't projected on, so their neighbours' counts and shares take in part of that weight."]}, "run_times": {"this_property": ["Our DFT code, r²SCAN single point with density of states (12 atoms, 100 k-points, 800-point k-mesh for the density of states): 43 s on 16 vCPUs (Intel Xeon)."]}}